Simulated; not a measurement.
{"formula": "Ce3Pm2HoN6", "space_group": "C2/m", "property": "relaxed structure and formation energy", "method": {"name": "r²SCAN", "program": "our DFT code", "known_error": "On compounds of trivalent lanthanides with 4f in the core in our tests, it missed measured volumes by 1.5% and five formation enthalpies by 0.1 eV per atom on average. Its competing phases and elements may have used any of our builds. Put on one zero, their energies agreed within 0.13 meV per atom in nine of ten, but about one magnetic run in fifty ended in another state."}, "notes": ["A learned potential took the relaxation's first steps, and DFT finished it. No distortion of lower symmetry was looked for, except any that an order of spins or orbitals brings, so the crystal may be unstable against one.", "The hull is built from a list of measured and predicted phases of these elements, in the same method. Most of those were relaxed by a learned potential and then loosely by DFT, which in a few left the potential's cell as it was.", "The density takes Pm's mass number as 145.", "The states at the Fermi level are averaged over about 0.1 eV.", "A label such as Ce1 counts that element's sites, in the structure's order.", "Our list of phases has no other structure of this formula, so none was compared.", "Pm and Ho are calculated as trivalent, with their 4f electrons held in the core, so those moments and levels are left out. Their PAW files are pslibrary's, regenerated with an added f projector that was set by agreement with VASP.", "Holding 4f in the core leaves false steps in formation energy from one lanthanide to the next. The energy above the hull mostly cancels these steps. r²SCAN leaves the 4f electron of trivalent Ce at the Fermi level, which can make an insulator a metal. A partly filled 4f shell has several states in r²SCAN, and a calculation can end in one that is up to 0.1 eV per atom above the lowest. A frozen 4f shell overstates the lanthanides' contraction.", "Promethium has no stable isotope, so this crystal is radioactive.", "r²SCAN can give a metal moments that are too large, or that the real one lacks, and can choose the wrong order.", "The moment on Ce is the spin alone, without the orbital moment, which opposes the spin and is usually larger."], "caution": "Some of these results are doubtful; see the notes after them.", "values": {"formation_energy_eV_per_atom": -1.744, "energy_above_hull_meV_per_atom": 13, "band_gap_eV": 0.0, "states_at_fermi_level_per_eV_per_atom": 0.51, "unenhanced_sommerfeld_coefficient_mJ_per_K2_per_mol_of_atoms": 1.2, "density_g_per_cm3": 8.28, "volume_Å3_per_atom": 16.03, "magnetic_order_without_the_4f_moments_of_Pm_and_Ho": "antiferromagnetic", "kind_of_order_is_decided_in_this_method": false, "net_moment_without_the_4f_moments_of_Pm_and_Ho_μB_per_formula_unit": 0.0, "dimensions_of_bonding": 3, "is_polar": false, "nearest_neighbours_Å": {"Ce–N": 2.48, "Ho–N": 2.48, "Pm–N": 2.55}, "neighbours": {"Ce1": "6 N (4 at 2.49 and 2 at 2.56 Å), 6 Ce (4 at 3.56 and 2 at 3.57 Å), 4 Pm at 3.57 Å and 2 Ho at 3.57 Å [CeN₆ octahedron]", "Ce2": "6 N (2 at 2.48, 2 at 2.49 and 2 at 2.57 Å), 6 Ce (1 at 3.55, 2 at 3.56 and 3 at 3.57 Å), 2 Ho at 3.56 Å and 4 Pm at 3.57 Å [CeN₆ octahedron]", "Pm": "6 N (4 at 2.55 and 2 at 2.56 Å), 3 Pm (2 at 3.56 and 1 at 3.57 Å), 3 Ho (1 at 3.56 and 2 at 3.57 Å) and 6 Ce at 3.57 Å [PmN₆ octahedron]", "Ho": "6 N (4 at 2.48 and 2 at 2.49 Å), 6 Ce (4 at 3.56 and 2 at 3.57 Å) and 6 Pm (2 at 3.56 and 4 at 3.57 Å) [HoN₆ octahedron]", "N1": "3 Ce (2 at 2.48 and 1 at 2.56 Å), 1 Ho at 2.49 Å and 2 Pm at 2.56 Å", "N2": "1 Ho at 2.48 Å, 3 Ce (2 at 2.49 and 1 at 2.57 Å) and 2 Pm at 2.55 Å"}, "lowest_mixture_of_other_formulas": [{"formula": "CePmN2", "space_group": "R-3m", "share_of_atoms": 0.667, "formation_energy_eV_per_atom": -1.7, "structure_is_by_analogy": true}, {"formula": "CeN", "space_group": "Fm-3m", "share_of_atoms": 0.167, "formation_energy_eV_per_atom": -1.7, "structure_is_from": "the Materials Project"}, {"formula": "HoN", "space_group": "Fm-3m", "share_of_atoms": 0.167, "formation_energy_eV_per_atom": -2.043, "structure_is_from": "the Materials Project"}], "energy_above_that_mixture_meV_per_atom": 13}, "structure": {"cell": {"a": 6.176, "b": 10.697, "c": 6.175, "beta": 109.44}, "sites": [["Ce", "2a", 0, 0, 0], ["Ce", "4g", 0, 0.3341, 0], ["Pm", "4h", 0, 0.1668, 0.5], ["Ho", "2d", 0, 0.5, 0.5], ["N", "4i", 0.2606, 0, 0.7535], ["N", "8j", 0.2458, 0.3382, 0.7521]], "relaxed_in": "r²SCAN", "before_relaxation": {"source": "a calculated one from the Alexandria database", "space_group": "C2/m", "cell": {"a": 6.174, "b": 10.693, "c": 6.158, "beta": 109.52}, "sites": [["Ce", "2a", 0, 0, 0], ["Ce", "4g", 0, 0.3339, 0], ["Pm", "4h", 0, 0.1667, 0.5], ["Ho", "2d", 0, 0.5, 0.5], ["N", "4i", 0.2617, 0, 0.7576], ["N", "8j", 0.2475, 0.338, 0.7565]]}}, "notes_on_the_results": {"notes": ["Through its 6 N, each Ce shares edges with 6 Ce, 4 Pm and 2 Ho, and corners with 4 Pm and 2 Ho. Through its 6 N, Pm shares edges with 6 Ce, 3 Pm and 3 Ho, and corners with 6 Ce. Through its 6 N, Ho shares edges with 6 Ce and 6 Pm, and corners with 6 Ce.", "The formation energy is relative to fcc Ce, double hcp Pm, hcp Ho (taken without spin, though weak 5d moments would lower that metal by about 20 meV per atom in r²SCAN with 4f frozen) and N₂ molecules.", "The magnetic order is undecided, since the lowest states are too close to rank with confidence."]}, "run_times": {"relaxation_and_ground_state": ["The learned potential PET-OMat, first guess at the structure, which DFT may not use (12 atoms): 16 s on 4 vCPUs (AMD EPYC).", "Our DFT code, r²SCAN single point, 2 runs (12 atoms): 23 s (60 k-points, spin-polarised) and 24 s (192 k-points, light settings) on 4 vCPUs (Intel Xeon).", "Our DFT code, r²SCAN single point, 18 runs (spin-polarised): from 11 s (12 atoms, 192 k-points, light settings) to 2.0 min (24 atoms, 256 k-points) on 16 vCPUs, summing to 12 min.", "Our DFT code, r²SCAN relaxation (12 atoms, 6×6×6 k-mesh, spin-polarised, 6 steps): 19 s on 16 vCPUs (AMD EPYC).", "Our DFT code, r²SCAN single point with band energies (24 atoms, 256 k-points, bands at 180 k-points, spin-polarised): 87 s on 16 vCPUs (Intel Xeon).", "Together these used 3.7 vCPU-hours."]}}